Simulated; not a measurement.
{"formula": "Eu4OCl6", "space_group": "P6_3mc", "property": "lattice thermal conductivity", "of": {"temperature_K": 300}, "method": {"name": "the phonons' Boltzmann equation with three-phonon, four-phonon and isotope scattering but none by spins, and wave-like tunnelling between branches, on forces from r²SCAN+rVV10", "program": "The DFT code, phono3py 4.13 and FourPhonon 1.3, with our own scripts for the force constants", "known_error": "In our test of r²SCAN near 300 K on 44 crystals that are bonded in three dimensions, it lay typically 13% above single crystals' measured values and 50% above polycrystals', and one in ten was off by a factor of 2. None of those was a metal or a magnet, or held hydrogen."}, "notes": ["The conductivity is a mean over directions, for the perfect lattice as it is at 0 K, whether or not that survives to this temperature.", "The force constants were fitted to the forces in 64 randomly displaced supercells, with Born charges found by perturbation theory with PBEsol+U, on the crystal as relaxed in that, with a U of 8.8 eV on Eu.", "The forces are those of the ferromagnetic state that was calculated, at 0 K. Heat that the spins carry is left out, and so is their scattering of phonons. That scattering would lower the lattice's part, above all where the spins are disordered. In our test at 300 K, MnF₂, MnO and MnTe, and NiO and Fe₂O₃ with a U, came out at 0.7 to 1.4 times their measured conductivities, but Cr₂O₃ at 3.4 times.", "The strongest bonds set the cubic forces' share, which says little of a loosely held atom.", "The carriers' medians are weighted by the heat that each mode carries, and that of the free path needn't be the product of the other two. These medians follow whichever modes still carry the heat, so more scattering can raise them.", "Branches are counted from the lowest at each wavevector.", "The phonons' mesh has 441 wavevectors, and a listed mode's share of the heat is that of all its equivalent wavevectors together. The modes nearest Γ also stand for the longer waves that the mesh misses, so their shares, and those of the lowest frequencies, depend on the mesh.", "Tunnelling between branches is in the conductivity, and is left out of the shares of the heat and of the medians.", "An element's sites are numbered in the order in which the structure lists them.", "The heat capacity and the diffusivity too are the vibrations' alone.", "Wavevectors q are in the reciprocal axes of the conventional cell.", "The remaining notes are on the crystal's structure and ground state.", "r²SCAN can make the volume of a compound of divalent Eu 5% too small.", "r²SCAN puts europium's filled 4f states too high, so the real gap may be much wider than r²SCAN's.", "r²SCAN+rVV10 can choose the wrong magnetic order, or give one to a crystal that really has none."], "values": {"conductivity_W_per_m_K": 0.89, "conductivity_by_axis_W_per_m_K": {"a": 0.89, "b": 0.89, "c": 0.91}, "isotopically_pure_conductivity_W_per_m_K": 0.9, "conductivity_in_100_nm_grains_W_per_m_K": 0.69, "conductivity_by_axis_within_one_100_nm_grain_W_per_m_K": {"a": 0.71, "b": 0.71, "c": 0.66}, "frequency_below_which_heat_is_carried_in_100_nm_grains_cm-1": {"50%": 28, "90%": 100}, "percent_of_heat_by_the_lowest_three_branches_in_100_nm_grains": 70, "lattice_thermal_diffusivity_mm2_per_s": 0.56, "isochoric_heat_capacity_MJ_per_m3_K": 1.61, "heat_carriers": {"median_free_path_nm": 23, "median_speed_km_per_s": 1.6, "median_lifetime_ps": 14, "percent_of_heat_capacity_that_carries_half_the_heat": 0.39}, "frequency_below_which_heat_is_carried_cm-1": {"50%": 26, "90%": 80}, "percent_of_heat_by_frequency_cm-1": {"0 to 20": 29, "20 to 40": 48, "40 to 60": 6, "60 to 80": 6, "80 to 100": 3, "100 to 120": 1, "120 to 140": 1, "140 to 160": 1, "over 160": 5}, "percent_of_heat_by_branch": {"1": 22, "2": 24, "3": 33, "4": 1, "5": 1, "6": 1, "7 to 66": 18}, "modes_that_carry_the_most_heat": [{"branch": 3, "at": "q = (1/7, 0, 1/9)", "equivalent_wavevectors": 12, "frequency_cm-1": 27, "speed_km_per_s": 3.2, "lifetime_ps": 21, "percent_of_heat": 9.4}, {"branch": 3, "at": "q = (1/7, 0, 0)", "equivalent_wavevectors": 6, "frequency_cm-1": 21, "speed_km_per_s": 3.5, "lifetime_ps": 27, "percent_of_heat": 9.1}, {"branch": 2, "at": "q = (1/7, 0, 1/9)", "equivalent_wavevectors": 12, "frequency_cm-1": 15, "speed_km_per_s": 1.8, "lifetime_ps": 40, "percent_of_heat": 5.8}, {"branch": 3, "at": "q = (0, 0, 1/9)", "equivalent_wavevectors": 2, "frequency_cm-1": 18, "speed_km_per_s": 3.3, "lifetime_ps": 60, "percent_of_heat": 5.8}, {"branch": 1, "at": "q = (1/7, 0, 0)", "equivalent_wavevectors": 6, "frequency_cm-1": 10, "speed_km_per_s": 1.6, "lifetime_ps": 45, "percent_of_heat": 3.3}, {"branch": 1, "at": "q = (1/7, 0, 1/9)", "equivalent_wavevectors": 12, "frequency_cm-1": 14, "speed_km_per_s": 1.7, "lifetime_ps": 24, "percent_of_heat": 3.0}, {"branch": 2, "at": "q = (1/7, 0, 0)", "equivalent_wavevectors": 6, "frequency_cm-1": 11, "speed_km_per_s": 1.8, "lifetime_ps": 28, "percent_of_heat": 2.4}, {"branch": 3, "at": "q = (1/7, 0, 2/9)", "equivalent_wavevectors": 12, "frequency_cm-1": 38, "speed_km_per_s": 2.5, "lifetime_ps": 8.4, "percent_of_heat": 1.9}], "heat_capacity_weighted_anharmonic_linewidth_percent_of_frequency": 4.0, "cubic_forces_at_classical_thermal_displacements_percent_of_harmonic": 21, "four_phonon_percent_of_heat_carrying_phonons_scattering": 12, "tunnelling_percent_of_conductivity": 20}, "structure": {"cell": {"a": 9.348, "c": 7.056}, "sites": [["Eu", "2b", "1/3", "2/3", 0], ["Eu", "6c", 0.1962, 0.8038, 0.434], ["O", "2b", "1/3", "2/3", 0.329], ["Cl", "6c", 0.1408, 0.8592, 0.0399], ["Cl", "6c", 0.4678, 0.5322, 0.7205]], "relaxed_in": "r²SCAN+rVV10", "starting_structure": "a measured one from the Crystallography Open Database"}, "ground_state": {"method": "r²SCAN+rVV10", "program": "dft", "energy_above_hull_meV_per_atom": 0, "magnetic_order": "ferromagnetic"}, "notes_on_the_results": {"notes": ["The conductivity would be 12% higher without four-phonon scattering, and unchanged in the relaxation-time approximation.", "Our own correction for the longest sound waves, which phono3py's mesh samples poorly, gives 14% of the conductivity.", "The grains' walls are taken to scatter every phonon. The conductivity in grains includes 0.18 W/(m K) of tunnelling, which was calculated again with the walls' scattering added to the modes' widths. The values by axis within one grain include tunnelling.", "Tunnelling isn't calculated again for the mean values without four-phonon scattering and with one isotope of each element, but is held at 0.18 W/(m K).", "By the fitted force constants, the lowest optical mode at Γ is 45 cm⁻¹, moving the atoms mostly perpendicular to c, with 86% of its kinetic energy on Eu (74% on Eu1 and 12% on Eu2) and 14% on Cl (10% on Cl2); and the lowest mode of the waves that double the cell, at M, is 27 cm⁻¹, moving the atoms mostly along c, with 75% of its kinetic energy on Eu (53% on Eu2 and 22% on Eu1) and 23% on Cl (12% on Cl2 and 11% on Cl1). Under 40 cm⁻¹ the fit can be off by tens of cm⁻¹, and can hide a weak instability. A mode can be low because its atoms are heavy, so these shares needn't show which atom is held most loosely.", "A separate calculation of its harmonic spectrum, by frozen waves, found no imaginary mode at its own wavevectors."]}, "run_times": {"this_property": ["Drawing of randomly displaced supercells: 1 s on 4 vCPUs (AMD EPYC).", "r²SCAN+rVV10 single point, 68 runs (spin-polarised): from 29 s (66 atoms, 4 k-points) to 6.6 min (110 atoms, 12 k-points) on 16 vCPUs (AMD EPYC), summing to 81 min.", "PBEsol+U single point, 2 runs (22 atoms, spin-polarised): 46 s (36 k-points) and 67 s (96 k-points) on 4 vCPUs (AMD EPYC).", "PBEsol+U relaxation (22 atoms, 36 k-points, spin-polarised, 4 steps): 24 s on 16 vCPUs (AMD EPYC).", "PBEsol+U single point with band energies, 3 runs (22 atoms, 96 k-points, spin-polarised): from 30 s (bands at 12 k-points) to 58 s (bands at 42 k-points) on 16 vCPUs (AMD EPYC), summing to 2.1 min.", "PBEsol+U DFPT permittivity and Born charges with their ground state (22 atoms, 36 k-points, further k-points of its own for the field's response, spin-polarised): 50 s on 16 vCPUs (AMD EPYC).", "phono3py and FourPhonon, phonon Boltzmann transport with three-phonon scattering and randomly sampled four-phonon processes, after a fit of force constants to given forces (22 atoms, 441 three-phonon q-points): 4.4 min on 16 vCPUs (AMD EPYC).", "Together these used 24 vCPU-hours."]}}